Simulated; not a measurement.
{"formula": "Cu3SbSe4", "space_group": "I-42m", "property": "the elastic constants, and the bulk, shear and Young's moduli, in HSE06+D3", "method": {"name": "small strains in HSE06, starting from the crystal as relaxed in HSE06+D3", "program": "dft", "run_in": "HSE06+D3", "as_run": ["The DFT code strained the relaxed crystal in HSE06+D3. Its stresses are corrected for a coarse k-mesh by runs of r²SCAN+rVV10. r²SCAN has next to no gap there, so that correction is rough."], "in_general": "The crystal is relaxed in HSE06, with D3 dispersion if its ground state is in HSE06+D3 or has layers, chains or molecules, and strained slightly along each independent direction, in its magnetic order. Each cell's atoms are relaxed on a coarse k-mesh, and r²SCAN's change of stress on a fine one corrects for that, except in magnetic, correlated or nearly gapless insulators. The moduli are Hill's means at 0 K. The DFT code relaxes the crystal and each strained cell's atoms, and gives the stresses. Our own scripts combine them and fit the constants."}, "caution": "Some of these results are doubtful; see the notes after them.", "structure": {"cell": {"a": 5.586, "c": 11.151}, "sites": [["Cu", "2a", 0, 0, 0], ["Cu", "4d", 0, 0.5, 0.25], ["Sb", "2b", 0, 0, 0.5], ["Se", "8i", 0.2408, 0.2408, 0.1313]], "relaxed_in": "HSE06+D3", "starting_structure": "a measured one from the Crystallography Open Database"}, "values": {"bulk_modulus_in_HSE06+D3_in_GPa": 71, "shear_modulus_in_HSE06+D3_in_GPa": 27, "Young's_modulus_in_HSE06+D3_in_GPa": 71}, "notes_on_the_results": {"notes": ["The DFT code strained the relaxed crystal in HSE06+D3. Its stresses are corrected for a coarse k-mesh by runs of r²SCAN+rVV10. r²SCAN has next to no gap there, so that correction is rough.", "Elastic constants in GPa (atoms relaxed under strains of about 2%, x along a and y in the plane of a and b): C₁₁ = 90.6, C₁₂ = 61.0, C₁₃ = 59.9, C₃₃ = 92.7, C₄₄ = 37.9, C₆₆ = 39.1.", "A polycrystal, by Hill's mean: bulk modulus 70.6 GPa, shear modulus 26.6 GPa, Young's modulus 71.0 GPa, Poisson's ratio 0.33.", "With 147 k-points on the coarse mesh in place of 75, the bulk and shear moduli are 70.9 and 26.5 GPa, and single strains' stiffnesses move by up to 2%.", "Held at the hybrid's lattice and not its own, and with its atoms relaxed, r²SCAN+rVV10 gives a bulk modulus of 77.4 GPa and a shear modulus of 23.2 GPa."], "on_the_method": {"caveats": ["With 147 k-points on the coarse mesh in place of 75, the bulk and shear moduli are 70.9 and 26.5 GPa, and single strains' stiffnesses move by up to 2%."]}}, "run_times": {"this_calculation": ["r²SCAN+rVV10 relaxation in a fixed cell for the elastic constants, 5 runs (8 atoms, 12×12×12 k-mesh): from 63 s (4 steps) to 3.9 min (6 steps) on 16 vCPUs (AMD EPYC), summing to 14 min.", "HSE06+D3 relaxation in a fixed cell for the elastic constants, 4 runs (8 atoms, 75 k-points): from 7.4 min (5 steps) to 15 min (6 steps) on 16 vCPUs, summing to 47 min.", "r²SCAN+rVV10 single point for the elastic constants, 8 runs (8 atoms): from 19 s (75 k-points) to 44 s (147 k-points) on 4 vCPUs (Intel Xeon), summing to 4.0 min.", "r²SCAN+rVV10 single point for the elastic constants, 4 runs (8 atoms, 12×12×12 k-mesh): 27 s to 1.7 min each on 16 vCPUs, summing to 5.1 min.", "HSE06+D3 single point for the elastic constants, 4 runs (8 atoms, 147 k-points): 2.3 to 24 min each on 16 vCPUs (AMD EPYC), summing to 33 min.", "Together these used 27 vCPU-hours."]}}